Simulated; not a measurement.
{"formula": "LiSrP", "space_group": "P-6m2", "property": "relaxed structure and formation energy", "method": {"name": "r²SCAN", "program": "dft", "known_error": "On compounds other than oxides and halides in our tests, it missed measured formation enthalpies by 0.06 eV per atom and volumes by 1.6% on average. Its competing phases and elements may have used any of our builds. Put on one zero, their energies agreed within 0.13 meV per atom in nine of ten, but about one magnetic run in fifty ended in another state."}, "notes": ["A learned potential took the relaxation's first steps, and DFT finished it. No distortion of lower symmetry was looked for, except any that an order of spins or orbitals brings, so the crystal may be unstable against one.", "The hull is built from a list of measured and predicted phases of these elements, in the same method. Most of those were relaxed by a learned potential and then loosely by DFT, which in a few left the potential's cell as it was.", "The formation energy is relative to bcc Li, fcc Sr (ferromagnetic in r²SCAN, unlike the real metal; the moments lower that metal by about 8 meV per Sr atom) and black P (measured enthalpies usually start from red P or else from white P, which lies higher).", "A real form can lie above another if it is made at high pressure or temperature. DFT can also misrank two forms, as r²SCAN puts rutile above anatase, and hcp Co above bcc.", "The gap in r²SCAN is typically 20 to 30% too narrow, by our tests."], "structure": {"cell": {"a": 4.283, "c": 4.25}, "sites": [["Li", "1a", 0, 0, 0], ["Sr", "1d", "1/3", "2/3", 0.5], ["P", "1e", "2/3", "1/3", 0]], "relaxed_in": "r²SCAN", "before_relaxation": {"source": "a calculated one from the Materials Project", "space_group": "P-6m2", "cell": {"a": 4.295, "c": 4.258}, "sites": [["Li", "1a", 0, 0, 0], ["Sr", "1d", "1/3", "2/3", 0.5], ["P", "1e", "2/3", "1/3", 0]]}}, "values": {"formation_energy_eV_per_atom": -1.067, "energy_above_hull_meV_per_atom": 89, "cohesive_energy_eV_per_atom": 3.32, "band_gap_eV": 1.16, "gap_is_direct": false, "least_direct_gap_eV": 1.51, "density_g_per_cm3": 3.09, "volume_Å3_per_atom": 22.51, "magnetic_order": "none", "dimensions_of_bonding": 3, "is_polar": false, "nearest_neighbours_Å": {"Li–P": 2.47, "Li–Sr": 3.26}, "neighbours": {"Li": "3 P at 2.47 Å and 6 Sr at 3.26 Å [LiP₃ trigonal plane]", "Sr": "6 Li at 3.26 Å and 6 P at 3.26 Å [SrP₆ trigonal prism]", "P": "3 Li at 2.47 Å and 6 Sr at 3.26 Å"}, "lowest_mixture_of_other_formulas": [{"formula": "Li4SrP2", "space_group": "R-3m", "share_of_atoms": 0.583, "formation_energy_eV_per_atom": -0.964, "structure_is_from": "the Materials Project"}, {"formula": "Sr3P2", "space_group": "I-42d", "share_of_atoms": 0.417, "formation_energy_eV_per_atom": -1.259, "structure_is_from": "the Materials Project"}], "energy_above_that_mixture_meV_per_atom": 20}, "notes_on_the_results": {"notes": ["Through its 3 P, Li shares edges with 6 Sr, and corners with 6 Li (Li–P–Li 120°) and 6 Sr. Through its 6 P, Sr shares faces with 2 Sr, edges with 6 Li and 6 Sr, and corners with 6 Li and 12 Sr (Sr–P–Sr 135°).", "The crystal lies 89 meV per atom above another structure of this formula, one from the Materials Project in space group P6_3/mmc. That structure has a formation energy of −1.156 eV per atom and 22.2 Å³ per atom, and is listed with 6 atoms in its primitive cell. On its own mesh of k-points, that structure's gap is 1.8 eV in r²SCAN. The Materials Project or the COD lists a sample in that space group.", "The relaxed crystal is itself among the listed phases, one from the Materials Project, and the Materials Project or the COD lists a sample in its space group.", "No moments survive from a start with parallel spins.", "The band gap is indirect, from A to L. The least direct gap lies at Γ."]}, "run_times": {"relaxation_and_ground_state": ["r²SCAN single point, 2 runs (3 atoms): 6 s (162 k-points, spin-polarised) and 6 s (9×9×9 k-mesh) on 4 vCPUs (AMD EPYC).", "r²SCAN relaxation (3 atoms, 162 k-points, 4 steps): 7 s on 4 vCPUs (AMD EPYC).", "r²SCAN single point with band energies, 2 runs (3 atoms, 162 k-points): 6 s (bands at 94 k-points) and 7 s (bands at 11 k-points) on 4 vCPUs (AMD EPYC).", "Together these used 2.1 vCPU-minutes."]}}